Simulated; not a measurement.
{"material": "amorphous SiO₂/largely crystalline HfO₂ with an oxide layer of La, at 10.9×10¹⁴ cations/cm²", "family": "thinner and thicker dipole layers between amorphous silica and largely crystalline hafnia", "design": {"dopant": "La", "codopant": null, "share": 50, "cations": 12}, "added_cations_1e14_per_cm2": {"La": 10.88}, "method": "Learned potentials made this structure. NEP89 quenched the two films, and PET-MAD relaxed them, and then, with every mass set to 25 u, melted the middle of the stack at 5000 K, held it at 3200 K for 4.5 ps, cooled it to 1400 K in 9 ps and then to 100 K, and relaxed it. r²SCAN at 500 eV (PAW, Γ point, dipole correction) then relaxed it for up to 12 steps, towards 0.12 eV/Å. Atoms tagged 0 stayed where the potentials put them, and those tagged 2 moved as one body. The undoped stacks' and crystalline oxides' values were calculated beforehand in the DFT code, with the same PAW files. A threshold shift is the vacuum step of a blank, which is the same stack with a layer of HfO₂, less this stack's. The blank's layer has as many cations as this one. What HSE06 adds to the blank is taken from a blank with eight. No cell was tested for whether bonds still join the silica to the hafnia.", "check_against_measurements": "At this dose the method failed its check. With La, Al and Y, mean shifts from the blank were 0.37 V off, where predicting no shift gives 0.29, though the three came out in the measured order. From the stack with no layer, which wasn't the check's zero, they were 0.20 V off. The measured values were interpolated or scaled from other doses, and the other elements and quantities are unchecked at this one. Measured with La alone, in other stacks: −55 mV for each 10¹⁴/cm² (Suarez-Segovia et al., IEEE Electron Device Letters), and −0.35 V from a cap of unknown dose (Sato et al., VLSI Symposium 2008).", "limits": "There is no silicon channel, gate metal or fixed charge, and the layer was put at the interface by hand. The potentials have no explicit long-range electrostatics. PET-MAD's energies favour large dipoles more than r²SCAN's do, so it probably exaggerates differences between layers. The slab's free faces can set its gap. The melt's height is fixed by an assumed volume for each oxide, which the added thickness mostly repeats.", "note": "This is one small glass. Its step scatters from glass to glass by 0.6 to 1.2 V, depending on the layer, so only the mean of many is a prediction. A state's shares are as the DFT code divides it among the atoms, and another division would give other shares.", "zero_of_the_shifts": "The blank only adds HfO₂ to HfO₂, which should shift nothing, yet its vacuum step lies 0.41 ± 0.05 V from that of the stack with no layer, for an unknown cause. So the zero of these shifts is unsure by about that much, and those from the blank were mostly more negative than the measured ones.", "threshold_shift_of_all_cells_V": {"mean": -0.911, "standard_error": 0.063, "cells": 128, "mean_from_the_stack_with_no_layer": -0.501}, "r2SCAN": {"vacuum_step_hafnia_less_silica_eV": -0.708, "slab_gap_eV": 3.911, "highest_filled_state_shares": {"O": 0.95, "Si": 0.0, "Hf": 0.04, "La": 0.01}, "lowest_empty_state_shares": {"O": 0.33, "Si": 0.01, "Hf": 0.01, "La": 0.64}, "threshold_shift_V": -2.083, "largest_force_left_eV_per_angstrom": 0.068, "dopants": {"La": {"effective_coordination_number": 5.63, "oxygen_bond_angstrom": 2.446, "share_of_its_oxygens_on_Si": 0.47, "share_of_its_oxygens_on_Hf": 0.5}}, "Si_O_Si_bridges": 39, "oxygens_on_one_Si": 18, "O_O_bonds": 0}, "structure_from_the_learned_potentials": {"cell_angstrom": [10.5, 10.5, 31.0], "elements": "O O O O O O Si O O O O Si O Si O O O O O O Si Si O O O Si O O Si Si O O Si O O O Si Si O O O Si O Si O Si O O O O O Si Si Si O O Si Si O Si O Si O Si O O O Si O O O Si O Hf Hf O O Hf O Hf Hf O O Hf O O Hf O O O O O Hf Hf Hf O O O O O O Hf O Hf O O O Hf O Hf O Hf Hf Hf O O Hf O O O O O O Hf O O O O O O O O Hf O O O Hf Hf O O Hf Hf O O O La La O O La O La La La O La O O O O La O La O O O O La O La O La O O", "tags": "011100101001001010101011100101000010110010110100011001110010010011011101122211221122222221111111222122221222111221111121211112221121122121222111111111111111111111111111111111", "positions_angstrom": [[5.513, 0.102, 5.595], [10.131, 0.759, 10.118], [7.893, 6.055, 12.072], [6.303, 6.944, 10.262], [1.048, 9.253, 6.358], [4.401, 6.578, 8.483], [4.331, 3.493, 9.7], [0.268, 1.223, 5.553], [6.47, 10.472, 10.176], [9.171, 1.807, 7.54], [7.974, 6.078, 5.425], [8.052, 0.612, 14.215], [6.774, 4.021, 6.404], [9.333, 6.546, 8.167], [5.572, 9.279, 12.467], [2.059, 8.61, 8.672], [0.361, 10.012, 20.189], [5.366, 3.629, 8.485], [9.083, 6.666, 9.771], [2.837, 3.448, 9.045], [5.189, 7.651, 9.351], [8.251, 4.642, 6.204], [4.306, 4.554, 10.999], [5.629, 4.25, 17.539], [8.642, 2.136, 14.164], [6.03, 10.327, 8.609], [4.247, 4.987, 6.441], [7.985, 8.604, 11.279], [10.263, 1.562, 8.692], [2.449, 8.745, 10.23], [8.074, 7.434, 7.612], [4.642, 2.486, 6.186], [9.298, 1.867, 5.92], [9.106, 3.44, 5.482], [0.576, 0.295, 12.678], [2.879, 0.58, 6.094], [7.182, 6.14, 18.8], [1.225, 5.04, 12.746], [4.71, 0.629, 8.068], [7.489, 8.835, 5.499], [6.014, 3.91, 12.93], [4.408, 0.924, 6.478], [1.967, 7.812, 11.448], [0.933, 0.73, 11.181], [7.22, 0.104, 7.555], [4.826, 3.298, 12.042], [5.75, 8.758, 8.372], [9.016, 5.047, 7.593], [2.831, 7.26, 6.538], [1.651, 2.183, 11.125], [2.129, 10.264, 10.616], [1.318, 0.357, 6.474], [1.547, 7.996, 7.264], [1.506, 3.432, 10.099], [3.897, 2.559, 13.169], [1.322, 4.714, 11.084], [7.268, 7.373, 6.179], [4.265, 6.544, 6.861], [3.499, 6.021, 16.305], [5.257, 3.793, 6.873], [1.049, 0.831, 8.011], [7.125, 4.356, 16.806], [5.643, 7.14, 6.219], [7.098, 10.354, 5.943], [4.902, 2.309, 10.713], [4.082, 8.376, 10.312], [0.276, 7.023, 7.547], [6.88, 9.78, 11.647], [8.069, 5.504, 17.594], [0.235, 3.088, 9.144], [8.124, 0.929, 5.282], [7.875, 7.041, 10.835], [2.217, 2.13, 21.849], [0.421, 1.945, 25.288], [0.422, 7.2, 25.286], [5.674, 3.098, 25.709], [9.177, 7.38, 21.812], [10.36, 9.634, 16.86], [9.176, 8.349, 25.711], [9.173, 9.784, 24.182], [0.485, 0.977, 21.577], [9.114, 10.06, 22.06], [2.167, 8.347, 25.712], [7.421, 7.201, 25.291], [7.421, 0.695, 23.701], [3.921, 0.695, 23.699], [2.172, 4.534, 24.189], [5.672, 8.349, 25.719], [9.172, 5.907, 25.66], [5.762, 4.764, 22.112], [7.822, 2.93, 16.979], [2.143, 4.827, 22.003], [3.962, 6.2, 21.708], [4.05, 5.601, 18.169], [7.46, 0.882, 21.49], [2.323, 7.333, 21.516], [7.425, 3.422, 23.895], [3.922, 5.946, 23.704], [0.425, 5.938, 23.707], [0.342, 7.404, 19.851], [0.423, 3.412, 23.897], [3.921, 7.197, 25.291], [5.669, 0.657, 25.656], [2.171, 9.782, 24.181], [7.829, 7.252, 19.753], [0.422, 8.662, 23.888], [2.174, 5.905, 25.661], [5.673, 4.538, 24.185], [3.994, 2.302, 19.896], [1.991, 8.771, 20.09], [7.074, 4.941, 19.918], [5.671, 9.786, 24.187], [9.176, 4.536, 24.188], [7.528, 6.118, 21.666], [2.549, 4.237, 18.26], [9.138, 4.881, 22.033], [3.888, 0.849, 21.59], [3.569, 10.132, 19.915], [2.17, 3.094, 25.717], [0.029, 1.117, 17.209], [3.922, 3.42, 23.9], [9.243, 1.94, 21.148], [5.624, 7.233, 21.368], [5.677, 3.393, 20.474], [6.859, 4.837, 15.299], [9.171, 0.655, 25.655], [3.923, 8.669, 23.902], [0.421, 0.688, 23.703], [5.811, 6.794, 18.282], [0.468, 4.708, 19.925], [7.421, 5.948, 23.707], [7.536, 10.017, 19.99], [9.213, 8.804, 20.275], [9.172, 3.097, 25.714], [5.67, 5.907, 25.659], [4.102, 4.882, 20.174], [7.422, 1.951, 25.284], [0.335, 6.068, 21.5], [7.421, 8.669, 23.9], [2.17, 0.652, 25.653], [3.921, 1.947, 25.285], [2.238, 3.583, 20.306], [2.178, 10.025, 22.018], [1.636, 9.438, 17.998], [0.708, 8.018, 15.863], [0.375, 1.968, 14.923], [8.404, 4.453, 13.492], [5.589, 10.071, 21.923], [7.738, 0.249, 12.639], [4.083, 7.186, 12.485], [0.464, 3.786, 13.482], [9.494, 2.713, 18.798], [5.554, 8.862, 19.671], [0.669, 8.488, 13.498], [2.749, 5.36, 13.317], [4.433, 4.152, 14.986], [4.646, 9.992, 17.347], [9.163, 8.939, 18.139], [6.988, 2.105, 19.641], [3.214, 7.34, 18.869], [2.571, 1.127, 17.835], [5.7, 2.068, 21.913], [3.085, 8.414, 16.422], [6.635, 0.506, 15.029], [1.099, 2.027, 19.627], [0.02, 3.931, 16.822], [3.177, 8.572, 14.011], [6.169, 1.237, 17.242], [4.375, 2.106, 16.037], [0.646, 5.739, 17.625], [0.204, 6.27, 13.073], [4.211, 0.408, 14.162], [9.279, 10.231, 14.969], [2.183, 0.354, 15.515]]}, "structure_after_r2SCAN": {"cell_angstrom": [10.5, 10.5, 31.0], "elements": "O O O O O O Si O O O O Si O Si O O O O O O Si Si O O O Si O O Si Si O O Si O O O Si Si O O O Si O Si O Si O O O O O Si Si Si O O Si Si O Si O Si O Si O O O Si O O O Si O Hf Hf O O Hf O Hf Hf O O Hf O O Hf O O O O O Hf Hf Hf O O O O O O Hf O Hf O O O Hf O Hf O Hf Hf Hf O O Hf O O O O O O Hf O O O O O O O O Hf O O O Hf Hf O O Hf Hf O O O La La O O La O La La La O La O O O O La O La O O O O La O La O La O O", "tags": "011100101001001010101011100101000010110010110100011001110010010011011101122211221122222221111111222122221222111221111121211112221121122121222111111111111111111111111111111111", "positions_angstrom": [[5.513, 0.102, 5.595], [10.131, 0.748, 10.103], [7.805, 5.991, 12.042], [6.299, 6.913, 10.224], [1.048, 9.253, 6.358], [4.401, 6.578, 8.483], [4.326, 3.418, 9.681], [0.268, 1.223, 5.553], [6.509, 10.456, 10.154], [9.171, 1.807, 7.54], [7.974, 6.078, 5.425], [8.169, 0.487, 14.09], [6.774, 4.021, 6.404], [9.333, 6.546, 8.167], [5.65, 9.206, 12.415], [2.059, 8.61, 8.672], [0.336, 9.954, 19.89], [5.366, 3.629, 8.485], [9.081, 6.612, 9.766], [2.837, 3.448, 9.045], [5.192, 7.652, 9.342], [8.251, 4.642, 6.204], [4.403, 4.403, 11.029], [5.639, 4.185, 17.314], [8.765, 1.999, 14.081], [6.03, 10.327, 8.609], [4.247, 4.987, 6.441], [8.029, 8.543, 11.212], [10.263, 1.562, 8.692], [2.467, 8.734, 10.218], [8.074, 7.434, 7.612], [4.642, 2.486, 6.186], [9.298, 1.867, 5.92], [9.106, 3.44, 5.482], [0.578, 0.293, 12.625], [2.879, 0.58, 6.094], [7.171, 6.116, 18.479], [1.196, 5.025, 12.616], [4.71, 0.629, 8.068], [7.489, 8.835, 5.499], [6.172, 3.458, 12.794], [4.408, 0.924, 6.478], [1.97, 7.748, 11.373], [0.948, 0.729, 11.139], [7.22, 0.104, 7.555], [4.878, 3.046, 11.961], [5.75, 8.758, 8.372], [9.016, 5.047, 7.593], [2.831, 7.26, 6.538], [1.651, 2.184, 11.071], [2.146, 10.249, 10.612], [1.318, 0.357, 6.474], [1.547, 7.996, 7.264], [1.499, 3.432, 10.049], [3.879, 2.41, 13.083], [1.335, 4.753, 10.96], [7.268, 7.373, 6.179], [4.265, 6.544, 6.861], [3.446, 5.902, 16.092], [5.257, 3.793, 6.873], [1.049, 0.831, 8.011], [7.12, 4.284, 16.561], [5.643, 7.14, 6.219], [7.098, 10.354, 5.943], [4.824, 2.13, 10.588], [4.097, 8.391, 10.296], [0.276, 7.023, 7.547], [6.937, 9.721, 11.586], [8.083, 5.441, 17.31], [0.219, 3.09, 9.115], [8.124, 0.929, 5.282], [7.861, 6.979, 10.814], [2.228, 2.082, 21.551], [0.39, 1.891, 24.952], [0.391, 7.146, 24.95], [5.643, 3.044, 25.374], [9.152, 7.327, 21.485], [10.411, 9.563, 16.634], [9.144, 8.295, 25.375], [9.142, 9.731, 23.846], [0.495, 0.934, 21.253], [9.048, 9.994, 21.721], [2.136, 8.293, 25.376], [7.39, 7.147, 24.955], [7.39, 0.641, 23.366], [3.89, 0.641, 23.364], [2.141, 4.48, 23.854], [5.641, 8.295, 25.383], [9.141, 5.853, 25.324], [5.74, 4.707, 21.789], [7.826, 2.866, 16.708], [2.106, 4.768, 21.679], [3.91, 6.157, 21.387], [4.076, 5.514, 17.93], [7.459, 0.841, 21.159], [2.261, 7.273, 21.252], [7.394, 3.368, 23.559], [3.891, 5.893, 23.368], [0.394, 5.884, 23.371], [0.322, 7.356, 19.538], [0.392, 3.358, 23.561], [3.89, 7.144, 24.955], [5.638, 0.603, 25.32], [2.14, 9.728, 23.845], [7.783, 7.241, 19.434], [0.391, 8.608, 23.552], [2.144, 5.851, 25.325], [5.642, 4.484, 23.849], [4.015, 2.226, 19.59], [1.966, 8.717, 19.824], [7.028, 4.931, 19.601], [5.64, 9.732, 23.851], [9.144, 4.482, 23.852], [7.502, 6.082, 21.347], [2.576, 4.113, 17.957], [9.101, 4.825, 21.687], [3.895, 0.801, 21.269], [3.556, 10.079, 19.613], [2.139, 3.04, 25.382], [0.033, 1.055, 16.949], [3.891, 3.366, 23.564], [9.256, 1.882, 20.847], [5.581, 7.171, 21.07], [5.671, 3.344, 20.176], [6.813, 4.771, 15.066], [9.14, 0.601, 25.319], [3.892, 8.615, 23.566], [0.39, 0.634, 23.367], [5.81, 6.752, 17.91], [0.466, 4.642, 19.582], [7.39, 5.894, 23.371], [7.498, 10.015, 19.612], [9.184, 8.764, 19.95], [9.141, 3.043, 25.379], [5.639, 5.853, 25.323], [4.068, 4.791, 19.896], [7.391, 1.897, 24.948], [0.301, 6.009, 21.165], [7.39, 8.615, 23.564], [2.139, 0.598, 25.317], [3.89, 1.893, 24.95], [2.222, 3.526, 19.999], [2.155, 9.97, 21.694], [1.667, 9.355, 17.765], [0.749, 7.904, 15.675], [0.507, 1.895, 14.698], [8.433, 4.283, 13.329], [5.577, 10.016, 21.592], [7.816, 0.21, 12.516], [4.117, 7.08, 12.405], [0.434, 3.734, 13.261], [9.548, 2.694, 18.495], [5.531, 8.783, 19.378], [0.658, 8.426, 13.364], [2.703, 5.319, 13.213], [4.45, 3.992, 14.854], [4.708, 9.888, 17.07], [9.139, 8.898, 17.84], [7.035, 2.104, 19.361], [3.268, 7.254, 18.678], [2.674, 1.053, 17.601], [5.696, 2.016, 21.607], [3.13, 8.305, 16.241], [6.782, 0.352, 14.934], [1.112, 1.947, 19.346], [0.041, 3.879, 16.443], [3.256, 8.492, 13.874], [6.324, 1.074, 17.127], [4.47, 1.994, 15.917], [0.717, 5.675, 17.241], [0.149, 6.227, 12.939], [4.352, 0.261, 14.098], [9.375, 10.031, 14.75], [2.267, 0.239, 15.332]]}, "run_times": ["melt and quench of 2 cells with the learned potential PET-MAD, 64 runs (174 atoms): 2,395 to 6,739 s each on 4 vCPUs (AMD EPYC, Intel Xeon).", "r²SCAN relaxation, 128 runs (174 atoms): 139 to 1,175 s each on 16 vCPUs (AMD EPYC, Intel Xeon).", "HSE06 single point, 4 runs (174 atoms): 492 to 1,382 s each on 16 vCPUs (AMD EPYC, Intel Xeon)."]}